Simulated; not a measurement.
{"formula": "VB2", "space_group": "P6/mmm", "property": "pair of antisites", "of": {"defect": "B and V on each other's sites", "charge": 0}, "method": {"name": "r²SCAN supercell, relaxed in a fixed cell", "program": "dft", "known_error": "It wasn't checked against measurement; in seven tests a larger cell changed it by up to 0.34 eV, and may change it by more where the two atoms aren't neighbours or leave their sites."}, "notes": ["Two nearby atoms of unlike elements, from among B and V, were exchanged in a supercell of 90 atoms that repeats every 9.4 Å, and all atoms were relaxed in the fixed cell."], "values": {"energy_to_exchange_two_nearby_atoms_eV": 7.66}, "structure": {"cell": {"a": 2.986, "c": 3.013}, "sites": [["V", "1a", 0, 0, 0], ["B", "2d", "1/3", "2/3", 0.5]], "relaxed_in": "r²SCAN", "starting_structure": "a measured one from the Crystallography Open Database"}, "ground_state": {"method": "r²SCAN", "program": "dft", "energy_above_hull_meV_per_atom": 0, "magnetic_order": "none"}, "notes_on_the_results": {"notes": ["The cheapest pair that stays exchanged is B–V (3.76 Å), whose exchange takes 7.66 eV.", "The mean distance to the atoms that were nearest to each site goes from 1.72 to 2.21 Å with V on B's site and from 2.29 to 2.29 Å with B on V's site. The distances that shorten by 0.4 Å or more, to under 3.6 Å, are 3 B–V from 2.99 to 2.26 Å, 1 V–V from 3.76 to 2.98 Å, 2 B–B from 2.29 to 1.73 Å, 1 B–V from 2.99 to 2.42 Å, 1 B–B from 2.29 to 1.81 Å, 1 B–B from 3.01 to 1.89 Å and 16 more, which may include new bonds. Besides, 2 B and 1 V move by 0.8 to 1.5 Å.", "A learned potential (PET-OMat) gave DFT its first guess, and found no other low minimum by pushing the atoms around this pair, leaving aside any in which it goes back. B–V (2.29 Å) doesn't count, since on relaxing one of the two atoms goes back to its own site."]}, "run_times": {"this_property": ["The learned potential PET-OMat, relaxations of a supercell with an antisite pair, 2 runs (90 atoms, 1 defect position): 26 s to 1.9 min each on 16 vCPUs.", "r²SCAN relaxation in a fixed cell, 3 runs (90 atoms, 3×3×3 k-mesh): from 8.8 min (4 steps) to 14 min (6 steps) on 16 vCPUs (AMD EPYC), summing to 35 min.", "r²SCAN single point, 5 runs (90 atoms): from 4.0 min to 15 min (both of those: 3×3×3 k-mesh, spin-polarised) on 16 vCPUs (AMD EPYC), summing to 44 min.", "r²SCAN single point, 2 runs (3 atoms): 4 s (810 k-points) and 28 s (6,480 k-points) on 4 vCPUs.", "Together these used 22 vCPU-hours.", "Its runs, timed or not, include those on the perfect crystal."]}}